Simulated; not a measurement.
{"formula": "NaVO(PO4)", "space_group": "P2_1/c", "property": "electronic permittivity and Born charges", "method": {"name": "HSE06 perturbation theory, with the ions held, on the structure from r²SCAN+U (U = 1 eV on V), in its magnetic order", "program": "dft", "known_error": "In our tests of HSE06 on 15 magnetic insulators, beside four in which it gave no value or didn't finish, the electronic permittivity was typically 6% from the measured one, and no crystal's mean error was much over 10%, except in two compounds of Eu, whose values were 20 and 51% too high."}, "notes": ["The indices and the reflectance, at normal incidence, hold well below the gap and above the vibrations, and the polarisability is by Clausius and Mossotti's relation. A single permittivity is a mean over directions, and the single index and the reflectance follow from the mean electronic permittivity. The principal indices are listed lowest first, and the birefringence is their spread.", "Tensors have x along a and y in the plane of a and b, and a Born tensor is that of the atom at its site's listed position, with a row for each direction of the field. An element's sites are numbered in the structure's order.", "The structure's stability wasn't tested in HSE06.", "The remaining notes are on the crystal's structure and ground state.", "r²SCAN+U can choose the wrong magnetic order, or give one to a crystal that really has none.", "A U can give moments to a compound with one d electron that really has none, as it does the metal SrVO₃, and VO₂, whose ions really pair."], "caution": "Some of these results are doubtful; see the notes after them.", "structure": {"cell": {"a": 6.525, "b": 8.452, "c": 7.029, "beta": 114.88}, "sites": [["Na", "4e", 0.2447, 0.0842, 0.221], ["V", "4e", 0.2542, 0.7608, 0.477], ["P", "4e", 0.2497, 0.0672, 0.7485], ["O", "4e", 0.0623, 0.1724, 0.5914], ["O", "4e", 0.1549, 0.5376, 0.3736], ["O", "4e", 0.2482, 0.6825, 0.7495], ["O", "4e", 0.3564, 0.5361, 0.1325], ["O", "4e", 0.4278, 0.1818, 0.8987]], "relaxed_in": "r²SCAN+U (U = 1 eV on V)", "starting_structure": "a measured one from the Crystallography Open Database"}, "values": {"electronic_permittivity": 3.43, "refractive_index": 1.85, "principal_refractive_indices": [1.778, 1.809, 1.967], "birefringence": 0.19, "reflectance_below_the_gap": 0.089, "electronic_polarisability_Å3_per_formula_unit": 9.4, "electronic_permittivity_tensor": [[3.22, 0, -0.2], [0, 3.27, 0], [-0.2, 0, 3.81]], "born_charges_e": [{"site": "Na", "mean": 1.14, "tensor": [[1.19, 0.04, -0.02], [-0.01, 1.17, 0.01], [0, -0.11, 1.06]]}, {"site": "V", "mean": 4.87, "tensor": [[4.25, -0.54, -1.12], [-0.89, 4.09, 0.14], [-0.51, -0.52, 6.26]]}, {"site": "P", "mean": 4.13, "tensor": [[3.82, -0.02, 1.14], [0.01, 4.55, 0.03], [-0.28, 0.25, 4.02]]}, {"site": "O1", "mean": -1.98, "tensor": [[-2.49, 0.88, -0.99], [0.81, -1.76, 0.58], [-0.67, 0.52, -1.69]]}, {"site": "O2", "mean": -1.88, "tensor": [[-1.44, 0.33, 0.23], [0.4, -2.55, -0.74], [0.37, -0.76, -1.67]]}, {"site": "O3", "mean": -2.27, "tensor": [[-1.51, 0.07, 1.51], [0.01, -1.08, -0.12], [1.43, -0.26, -4.23]]}, {"site": "O4", "mean": -1.93, "tensor": [[-1.5, -0.43, 0.26], [-0.47, -2.47, 0.89], [0.5, 0.98, -1.83]]}, {"site": "O5", "mean": -2.06, "tensor": [[-2.32, -0.9, -1.01], [-0.92, -1.94, -0.75], [-0.83, -0.79, -1.93]]}]}, "ground_state": {"method": "r²SCAN+U", "program": "dft", "energy_above_hull_meV_per_atom": 0, "magnetic_order": "antiferromagnetic"}, "notes_on_the_results": {"notes": ["Where the gap without exact exchange is narrow or closed, as it is here, HSE06's electronic permittivity can be far off."]}, "run_times": {"this_property": ["HSE06 single point (32 atoms, 24 k-points, spin-polarised): 9.1 min on 16 vCPUs (Intel Xeon).", "HSE06 DFPT permittivity and Born charges with their ground state (32 atoms, 24 k-points, further k-points of its own for the field's response, spin-polarised): 15 min on 32 vCPUs (Intel Xeon).", "Together these used 10 vCPU-hours."]}}